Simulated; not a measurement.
{"material": "amorphous ZrO₂", "defect": "P in place of O", "method": "These results are calculated by density functional theory, in the hybrid HSE06 unless a key names another functional. The film is modelled by 6 periodic cells, with no surface, which were chosen from 12 for a low energy and a wide gap. First the learned potential PET-MAD-S 1.6 quenched them from the melt at about 70 K/ps, with springs to keep hot anions from pairing. r²SCAN then aged each by keeping whichever of over 100 local disturbances lowered it, and r²SCAN+rVV10 relaxed it to zero stress. Plain r²SCAN then relaxed its atoms once more. Each site is a random O atom of a cell. The film only relaxes about the defect, and isn't melted or annealed with it, so an impurity that was there during growth may be bonded otherwise. Our plane-wave PAW DFT code relaxed each charge at fixed volume and spin, first in r²SCAN (500 eV) from distorted starts and from the neighbouring charges' structures, and then in HSE06 (450 eV) from the best of those, at Γ. Spin–orbit coupling and zero-point motion are left out. Charged cells have Kumagai and Oba's correction, and vertical levels that of Gake et al., both in our own code, with the film's dielectric constants from perturbation theory in r²SCAN, at Γ in one to three of its cells.", "known_error": "In our tests, mostly on vacancies, H and main-group guests in oxides and nitrides, a site's thermodynamic level in HSE06 moved by 0.05 eV in VASP at the same structures (root mean square), by 0.2 in a cell four times as large, and by 0.2 with 60% more starts, which moved a mean of six sites by 0.1. Most hardly moved, and a few by 1 eV or more. Those starts moved HSE06's vertical levels by 0.4 eV, and formation energies in both HSE06 and r²SCAN by 0.2, apart from two sites in Si₃N₄. Where we compared them, HSE06's gaps of such cells lay from about 1.5 eV under measured ones (SiO₂ and AlN) to about 1 over (Nb₂O₅), so whether a level near an edge is in a real film's gap isn't settled.", "check_against_measurements": "In HSE06, eleven vertical levels in amorphous oxides were 0.9 eV from measured absorption, photoemission and detrapping energies (root mean square), which misses our bar of 0.6, though an absorption also has the attraction that these leave out. The error in a change was 1.2 eV, against 2.1 for predicting none. HSE06's thermodynamic levels in two silicate glasses failed against redox potentials in melts: under 80% of pairs were in order, and changes were worse than predicting none. A melt compensates each charge and these cells don't, and the errors follow the defect's charge, by about 1 eV for each unit.", "definitions": "A level is the Fermi level at which two relaxed charges are equal in energy, whatever barrier lies between them. A vertical level keeps the atoms of its first charge, and has no attraction between electron and hole. Each method's edges are its own highest filled and lowest empty levels of the same cell with nothing added. They can be tail states, and they and the film's own traps can lie on the miscoordinated atoms that a fast quench leaves. U is the level at which a charge gains an electron less that at which it loses one. It is given only at sites where every carrier is on or beside the defect, so its mean needn't be the difference of the mean levels. A carrier counts as spread if under about half of it lies in a sphere of 15 atoms' volume. So small a cell can't hold a shallow, hydrogen-like state. A state with no unpaired electron is spin-restricted. Each method has its own state of each charge, which is the lowest that it found, except that one with a spread carrier has to be 0.7 eV lower to count, and one with a carrier trapped elsewhere 0.5 eV. Charges that weren't tried can be lower, as the film itself can trap further carriers. A bond is any contact within 0.45 Å of the covalent radii's sum that no third atom bridges at over 80°. Formation energies have the Fermi level at the method's own valence edge, and exchange atoms with black P and O₂ molecules. They leave out what the glass itself gained, where undoing the defect shows a gain. An atom's spin or share is that in its Voronoi cell.", "charges_tried": ["+1", "0", "−1"], "site": "2 of 6", "place_angstrom": [5.67, 1.89, 8.96], "bonds_of_the_O_that_was_there_in_r2scan": "Zr at 2.10, Zr at 2.17, Zr at 2.17, Zr at 2.40 Å", "the_host_cells_atoms_by_number_of_bonds_in_r2scan": {"O": {"2": 3, "3": 43, "4": 26}, "Zr": {"5": 1, "6": 15, "7": 16, "8": 4}}, "structure_before_relaxing_made_from_the_r2scan_host": {"lattice_angstrom": [[10.861, 0.151, -0.11], [0.15, 10.76, 0.045], [-0.113, 0.045, 11.464]], "positions_angstrom": {"O1": [0.73, 4.31, 7.29], "O2": [6.19, 6.11, 2.67], "O3": [8.78, 1.59, 7.95], "O4": [4.35, 8.71, 2.46], "O5": [4.2, 3.57, 3.59], "O6": [9.13, 3.8, 9.23], "O7": [7.6, 9.47, 9.8], "O8": [1.07, 7.69, 3.89], "O9": [5.86, 8.81, 6.15], "O10": [7.68, 1.45, 10.52], "O11": [7.83, 4.8, 4.19], "O12": [6.76, 4.52, 10.33], "O13": [4.13, 9.44, 11.27], "O14": [4.54, 1.29, 11.32], "O15": [1.92, 7.58, 10.97], "O16": [0.41, 2.26, 9.18], "O17": [2.06, 2.89, 0.31], "O18": [6.11, 3.83, 1.19], "O19": [1.89, 5.22, 5.14], "O20": [6.24, 3.5, 5.52], "O21": [0.19, 0.56, 0.43], "O22": [4.6, 7.07, 7.99], "O23": [7.41, 7.14, 4.8], "O24": [0.77, 10.2, 3.79], "O25": [3.66, 10.44, 4.67], "O26": [0.07, 10.2, 6.84], "O27": [3.08, 10.4, 7.68], "O28": [3.69, 4.33, 6.91], "O29": [3.76, 1.9, 5.94], "O30": [10.2, -0.07, 9.42], "O31": [2.92, 2.02, 8.66], "O32": [1.68, 2.32, 4.25], "O33": [6.6, 6.89, 9.81], "O34": [0.8, 1.76, 6.66], "O35": [5.22, 6.02, 5.3], "O36": [10.17, 5.62, 4.28], "O37": [10.24, 1.79, 2.98], "O38": [8.07, 9.63, 7.39], "O39": [2.84, 6.3, 2.16], "O40": [9.06, 10.29, 1.9], "O41": [8.75, 6.04, 10.92], "O42": [6.71, 9.46, 3.83], "O43": [2.85, 5.44, 9.22], "O44": [2.15, 10.86, 10.16], "O45": [7.63, 2.49, 3.04], "O46": [9.8, 7.99, 6.16], "O47": [0.65, 5.04, 10.47], "O48": [8.58, 4.92, 1.79], "O49": [0.96, 8.74, 9.03], "O50": [7.55, 6.92, 7.42], "O51": [1.6, 6.89, 7.17], "O52": [6.26, 4.65, 7.89], "O53": [5.37, 1.07, 2.92], "O54": [9.03, 4.99, 6.86], "O55": [10.57, 6.73, 1.85], "O56": [10.1, 6.87, 8.51], "O57": [10.09, 3.06, 0.39], "O58": [6.09, 0.96, 6.67], "O59": [9.24, 8.35, 3.64], "O60": [0.41, 4.04, 2.4], "O61": [6.71, 10.44, 1.16], "O62": [7.72, 7.58, 1.28], "O63": [10.16, 8.82, 0.2], "O64": [8.83, 10.87, 4.72], "O65": [4.8, 6.33, 11.43], "O66": [9.67, 2.81, 5.3], "O67": [4.3, 3.73, 10.22], "O68": [3.55, 7.81, 4.91], "O69": [1.77, 8.99, 1.58], "O70": [2.76, 0.76, 2.15], "O71": [5.43, 10.08, 8.53], "Zr72": [6.92, 5.76, 0.53], "Zr73": [5.48, 7.71, 4.08], "Zr74": [2.1, 3.29, 6.04], "Zr75": [3.45, 6.35, 6.39], "Zr76": [9.7, 1.86, 10.3], "Zr77": [2.2, 3.52, 9.95], "Zr78": [5.98, 2.73, 10.94], "Zr79": [10.01, 8.99, 7.95], "Zr80": [4.66, 10.47, 6.44], "Zr81": [8.51, 6.56, 3.11], "Zr82": [-0.11, 6.03, 6.3], "Zr83": [7.44, 0.43, 2.96], "Zr84": [0.94, 1.93, 1.68], "Zr85": [8.24, 5.58, 8.99], "Zr86": [4.92, 5.52, 9.45], "Zr87": [8.14, 9.26, 0.3], "Zr88": [8.09, 9.03, 5.37], "Zr89": [9.41, 3.56, 3.41], "Zr90": [4.7, 10.61, 1.38], "Zr91": [6.38, 8.25, 8.31], "Zr92": [7.22, 0.53, 8.55], "Zr93": [1.25, 6.65, 9.27], "Zr94": [5.25, 2.88, 7.09], "Zr95": [7.05, 5.39, 6.02], "Zr96": [2.51, 9.1, 3.61], "Zr97": [10.63, 8.91, 2.32], "Zr98": [10.33, 5.08, 0.46], "Zr99": [10.6, 0.93, 4.9], "Zr100": [3.9, 0.38, 9.58], "Zr101": [9.94, 3.18, 7.4], "Zr102": [0.9, 9.53, 11.03], "Zr103": [3.56, 7.54, 0.77], "Zr104": [1.12, 0.43, 8.23], "Zr105": [6.09, 3.96, 3.24], "Zr106": [1.28, 5.77, 3.23], "Zr107": [3.61, 1.68, 3.81], "P108": [5.67, 1.89, 8.96]}}, "gap_in_hse06_ev": 5.35, "gap_in_r2scan_ev": 4.2, "levels": [{"charges": "+1/0", "above_valence_edge_in_hse06_ev": 4.3, "below_conduction_edge_in_hse06_ev": 1.05, "above_valence_edge_in_r2scan_ev": 3.42}, {"charges": "0/−1", "above_valence_edge_in_hse06_ev": 2.96, "below_conduction_edge_in_hse06_ev": 2.38, "above_valence_edge_in_r2scan_ev": 2.21}, {"charges": "+1/−1", "above_valence_edge_in_hse06_ev": 3.63, "below_conduction_edge_in_hse06_ev": 1.72, "above_valence_edge_in_r2scan_ev": 2.82}], "vertical_levels": [{"from_charge": "+1", "to_charge": "0", "above_valence_edge_in_hse06_ev": 5.26, "below_conduction_edge_in_hse06_ev": 0.09}, {"from_charge": "0", "to_charge": "+1", "above_valence_edge_in_hse06_ev": 3.14, "below_conduction_edge_in_hse06_ev": 2.21}, {"from_charge": "0", "to_charge": "−1", "above_valence_edge_in_hse06_ev": 5.02, "below_conduction_edge_in_hse06_ev": 0.33}, {"from_charge": "−1", "to_charge": "0", "above_valence_edge_in_hse06_ev": 1.65, "below_conduction_edge_in_hse06_ev": 3.7}], "u_by_charge_in_hse06_ev": {"0": -1.34}, "states_in_hse06": [{"charge": "+1", "unpaired_electrons": 0, "carriers": "on or beside the defect", "lowest_of_the_charges_tried_at_fermi_levels": "below 3.63 eV", "formation_energy_in_r2scan_ev": 4.48, "correction_included_in_hse06_ev": 0.19, "bonds_of_the_added_P": "O at 1.70, Zr at 2.50, Zr at 2.62, Zr at 2.89 Å", "new_bonds_between_anions": ["O67–P108 at 1.70 Å"], "other_minima": [{"uncorrected_energy_over_this_in_hse06_ev": 0.23, "unpaired_electrons": 0}, {"uncorrected_energy_over_this_in_hse06_ev": 0.3, "unpaired_electrons": 0}], "unpaired_electrons_tried_in_either_method": [0, 2], "starts": {"HSE06": 3, "r²SCAN": 17}, "largest_force_ev_per_angstrom": 0.016, "relaxed_positions_of_atoms_that_moved_over_0.15_angstrom": {"O5": [4.38, 3.48, 3.85], "O11": [7.89, 4.93, 4.07], "O12": [6.63, 4.4, 10.34], "O13": [4.17, 9.31, 11.35], "O14": [4.54, 1.15, 11.4], "O16": [0.25, 2.28, 9.21], "O20": [6.68, 3.53, 5.38], "O27": [3.09, 10.44, 7.84], "O31": [2.41, 2.38, 8.2], "O32": [1.69, 2.31, 4.44], "O34": [0.55, 1.77, 6.66], "O43": [2.87, 5.32, 9.34], "O52": [6.31, 4.72, 7.75], "O58": [6.1, 1.05, 6.86], "O67": [4.32, 3.32, 10.0], "Zr74": [2.07, 3.22, 6.3], "Zr77": [1.96, 3.5, 9.86], "Zr78": [6.05, 2.58, 11.17], "Zr80": [4.64, 10.57, 6.56], "Zr86": [4.94, 5.4, 9.33], "Zr94": [5.31, 3.06, 6.62], "Zr95": [7.18, 5.5, 5.95], "Zr100": [3.88, -0.08, 9.8], "P108": [4.92, 2.15, 8.91]}}, {"charge": "0", "unpaired_electrons": 1, "carriers": "on or beside the defect", "formation_energy_in_r2scan_ev": 7.91, "bonds_of_the_added_P": "O at 1.72, Zr at 2.47, Zr at 2.60, Zr at 2.75, Zr at 2.97 Å", "new_bonds_between_anions": ["O31–P108 at 1.72 Å"], "atoms_with_most_spin": [{"atom": "Zr92", "spin": 0.28, "from_the_added_atom_angstrom": 2.8, "bonds": "O at 1.98, O at 2.10, O at 2.17, O at 2.17, O at 2.24, P at 2.75 Å"}, {"atom": "P108", "spin": 0.19}, {"atom": "Zr94", "spin": 0.16, "from_the_added_atom_angstrom": 2.5, "bonds": "O at 1.92, O at 2.11, O at 2.15, O at 2.19, O at 2.35, O at 2.45, P at 2.47 Å"}], "other_minima": [{"uncorrected_energy_over_this_in_hse06_ev": 0.17, "unpaired_electrons": 1}], "unpaired_electrons_tried_in_either_method": [1], "starts": {"HSE06": 2, "r²SCAN": 19}, "largest_force_ev_per_angstrom": 0.026, "relaxed_positions_of_atoms_that_moved_over_0.15_angstrom": {"O1": [0.74, 4.31, 7.14], "O5": [4.63, 3.31, 4.18], "O7": [8.03, 8.95, 9.66], "O9": [5.72, 8.8, 6.23], "O10": [7.37, 1.5, 10.25], "O11": [7.94, 4.97, 4.12], "O12": [6.63, 4.42, 10.37], "O14": [4.44, 1.17, 11.41], "O17": [1.86, 2.73, 0.56], "O18": [6.06, 3.9, 1.32], "O20": [6.85, 3.56, 5.51], "O21": [0.38, 0.08, 1.02], "O24": [0.86, 10.27, 3.9], "O25": [3.78, 10.35, 4.73], "O26": [-0.2, 10.27, 7.0], "O27": [3.02, 10.43, 7.87], "O28": [3.61, 4.33, 6.7], "O29": [3.57, 1.79, 5.97], "O30": [10.1, 0.03, 9.63], "O31": [3.13, 2.12, 9.09], "O32": [1.9, 2.42, 3.97], "O33": [6.5, 6.75, 9.73], "O38": [7.95, 9.81, 7.32], "O39": [2.76, 6.06, 2.04], "O44": [2.0, 10.89, 10.21], "O49": [0.75, 8.75, 9.06], "O50": [7.67, 7.07, 7.45], "O52": [6.32, 4.8, 7.77], "O57": [9.91, 2.91, 0.29], "O58": [6.01, 0.99, 6.37], "O60": [0.25, 4.02, 2.42], "O67": [4.06, 3.87, 10.85], "O69": [1.86, 8.77, 1.62], "O70": [2.85, 0.47, 2.31], "O71": [5.54, 10.07, 8.64], "Zr74": [2.04, 3.32, 5.87], "Zr76": [9.42, 1.96, 10.09], "Zr77": [2.14, 3.54, 10.3], "Zr78": [5.77, 2.73, 11.17], "Zr79": [9.68, 8.92, 8.23], "Zr80": [4.57, 10.51, 6.58], "Zr84": [1.0, 1.67, 1.98], "Zr86": [4.9, 5.3, 9.39], "Zr90": [4.78, 10.45, 1.41], "Zr92": [6.99, 0.83, 8.22], "Zr94": [5.26, 3.04, 6.43], "Zr95": [7.22, 5.53, 6.03], "Zr97": [10.68, 9.09, 2.3], "Zr98": [10.22, 4.91, 0.48], "Zr99": [10.5, 0.86, 5.03], "Zr100": [3.81, 0.11, 9.75], "Zr103": [3.51, 7.39, 0.82], "Zr104": [0.92, 0.35, 8.29], "Zr105": [6.27, 4.06, 3.33], "Zr107": [3.73, 1.51, 3.88], "P108": [4.8, 2.4, 8.78]}}, {"charge": "−1", "unpaired_electrons": 0, "lowest_of_the_charges_tried_at_fermi_levels": "above 3.63 eV", "formation_energy_in_r2scan_ev": 10.12, "correction_included_in_hse06_ev": -0.04, "bonds_of_the_added_P": "Zr at 2.45, Zr at 2.49, Zr at 2.51, Zr at 2.62 Å", "other_minima": [{"uncorrected_energy_over_this_in_hse06_ev": 0.55, "unpaired_electrons": 0}], "unpaired_electrons_tried_in_either_method": [0], "starts": {"HSE06": 2, "r²SCAN": 11}, "largest_force_ev_per_angstrom": 0.02, "relaxed_positions_of_atoms_that_moved_over_0.15_angstrom": {"O2": [6.26, 6.37, 2.69], "O7": [8.03, 9.1, 9.52], "O9": [5.69, 8.76, 6.18], "O10": [7.98, 0.69, 10.55], "O11": [7.87, 4.95, 4.17], "O12": [6.48, 4.51, 10.48], "O14": [4.24, 1.26, 11.55], "O17": [1.84, 2.86, 0.24], "O18": [6.03, 4.16, 1.42], "O20": [6.47, 3.56, 5.47], "O27": [3.17, 10.52, 7.86], "O28": [3.83, 4.35, 6.77], "O31": [2.57, 2.48, 8.27], "O32": [1.67, 2.23, 4.48], "O34": [0.64, 1.76, 6.7], "O35": [5.3, 5.96, 5.15], "O38": [8.07, 9.64, 7.19], "O43": [2.8, 5.41, 9.05], "O62": [7.81, 7.7, 1.15], "O67": [3.85, 4.01, 10.66], "O71": [5.55, 9.94, 8.62], "Zr72": [6.89, 5.92, 0.5], "Zr74": [2.13, 3.22, 6.33], "Zr77": [1.94, 3.58, 9.85], "Zr78": [5.26, 3.02, 11.44], "Zr87": [8.24, 9.47, 0.16], "Zr88": [8.3, 9.11, 5.26], "Zr91": [6.37, 8.15, 8.2], "Zr92": [7.36, 0.35, 8.54], "Zr94": [5.36, 2.91, 6.9], "Zr100": [3.97, 0.09, 9.77], "Zr105": [6.04, 4.22, 3.42], "P108": [5.63, 2.04, 9.22]}}]}